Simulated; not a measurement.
{"formula": "CuInSe2", "space_group": "I-42d", "property": "relaxed structure and ground state", "method": {"name": "vdW-DF3-opt2", "program": "VASP 6.6.1", "in_general": "The crystal is relaxed with density functional theory in VASP, a plane-wave PAW code, using vdW-DF3-opt2, a nonlocal van der Waals functional, with spin. DFT starts from a learned potential's guess (PET-MAD or PET-OMat) where that lies near the starting structure, and from the starting structure too where the guess goes far. A few collinear magnetic orders are tried wherever a moment survives, and the relaxation keeps the starting symmetry unless such an order lowers it. All this is at 0 K, for perfectly ordered crystals, without zero-point energy, spin–orbit coupling or a Hubbard U. VASP gives the energies, forces and stresses, and our own optimiser moves the atoms and the cell, with the stress corrected for the finite cutoff."}, "structure": {"cell": {"a": 5.821, "c": 11.721}, "sites": [["Cu", "4a", 0, 0, 0], ["In", "4b", 0, 0, 0.5], ["Se", "8d", 0.2176, 0.25, 0.125]], "relaxed_in": "vdW-DF3-opt2", "starting_structure": "a measured one from the Crystallography Open Database", "before_relaxation": {"space_group": "I-42d", "cell": {"a": 5.784, "c": 11.621}, "sites": [["Cu", "4a", 0, 0, 0], ["In", "4b", 0, 0, 0.5], ["Se", "8d", 0.2274, 0.25, 0.125]]}}, "values": {"volume_Å3_per_atom": 24.82, "density_g_per_cm3": 5.62, "formation_energy_eV_per_atom": -0.404, "band_gap_eV": 0.0, "magnetic_order": "none"}, "measured": ["Measured at 293 K: a = 5.784 Å and c = 11.621 Å (Souilah et al., Journal of Solid State Chemistry, 2010; COD 1563481). The relaxed volume is 2.2% larger. In the measured cell, the relaxed fractional coordinates put every atom within 0.06 Å of its measured place."], "notes_on_the_results": {"notes": ["Relaxed CuInSe₂: space group I-42d, 8 atoms in the primitive cell, 24.82 Å³ per atom, 5.62 g/cm³", "Neighbours: Cu has 4 Se at 2.42 Å [CuSe₄ tetrahedron]. In has 4 Se at 2.64 Å [InSe₄ tetrahedron]. Se has 2 Cu at 2.42 Å and 2 In at 2.64 Å.", "Formation energy: −0.404 eV per atom, from fcc Cu (space group Fm-3m), tetragonal In (space group I4/mmm) and trigonal Se (space group P3_121).", "Magnetism: no moments. No lower state came from starting with parallel spins.", "Band gap (vdW-DF3-opt2): none, or under 0.05 eV, as the valence and conduction bands touch or nearly do. They are at most 0.01 eV apart, and the search goes no further. The density of states at the Fermi level, averaged over about 0.1 eV, is under 0.02 per eV per atom."]}, "run_times": {"this_calculation": ["VASP, vdW-DF3-opt2 single point, 4 runs (8 atoms): from 44 s (147 k-points, spin-polarised, light settings) to 50 s (32 k-points, spin-polarised, light settings) on 16 vCPUs, summing to 3.1 min.", "The learned potential PET-OMat, finite-difference Hessian to precondition DFT's relaxation (8 atoms): 17 s on 4 vCPUs (AMD EPYC).", "VASP, vdW-DF3-opt2 relaxation (8 atoms, 5×5×5 k-mesh, 3 steps): 2.2 min on 16 vCPUs (AMD EPYC).", "VASP, vdW-DF3-opt2 single point with band energies (8 atoms, 245 k-points, bands at 256 k-points): 3.2 min on 16 vCPUs (AMD EPYC).", "Together these used 2.3 vCPU-hours."]}}